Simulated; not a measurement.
{"formula": "C8H12MgN2O8", "space_group": "P2_1/c", "property": "orbital make-up of the electronic states", "method": {"name": "r²SCAN+rVV10, with Löwdin's projections of the states", "program": "our DFT code", "known_error": "In our tests on 61 crystals, our DFT code and VASP agreed within 0.05 eV on a centre and 1 point on a share nine times in ten, but another choice of orbitals often changes a share by 10 to 60% of itself, and typically moves a centre by 0.1 eV, or by 0.3 for an early metal's d and 0.7 for a metal's p."}, "notes": ["Our DFT code projects the states on free atoms' orbitals, made orthogonal by Löwdin's method, and our own script averages over energy, so counts and shares are approximate.", "A shell's centre is the mean energy of the middle 80% of its filled states, over all its element's atoms, and its marks are the means around their 10% and 90% points. Its count includes its share of the bonds, so a formally empty shell has one too.", "What a shell has below the lowest energy that is counted, as in the 2s bands of N, O and F, is left out, so its count can be short.", "Energies are from the valence-band top, and states are counted down to −12 eV. A shell may have gaps between its marks, so its centre is a mean and needn't be a level. Weight in a distant band can pull a mark far out, and the centre too.", "The shares of the highest filled and the lowest empty state are means over any states that are degenerate with them. Those within 0.3 eV can differ, since a flatter band nearby can outweigh that state.", "The rest of the states lies in shells that aren't named, such as most elements' outer s, or in no orbital, as between the atoms. Most metals' empty p shells aren't projected on, so their neighbours' counts and shares take in part of that weight.", "The remaining notes are on the crystal's structure and ground state.", "The gap in r²SCAN+rVV10 is typically 20 to 30% too narrow, by our tests."], "structure": {"cell": {"a": 7.603, "b": 9.385, "c": 7.37, "beta": 108.71}, "sites": [["N", "4e", 0.3596, 0.079, 0.5377], ["H", "4e", 0.1446, 0.0865, 0.6534], ["H", "4e", 0.2223, 0.609, 0.9199], ["H", "4e", 0.2561, 0.2508, 0.6514], ["H", "4e", 0.3466, 0.5874, 0.549], ["H", "4e", 0.3374, 0.6137, 0.1705], ["H", "4e", 0.3569, 0.079, 0.039], ["Mg", "2a", 0, 0, 0], ["C", "4e", 0.0521, 0.1892, 0.3808], ["C", "4e", 0.2052, 0.155, 0.5691], ["C", "4e", 0.348, 0.5754, 0.0339], ["C", "4e", 0.4937, 0.1521, 0.5007], ["O", "4e", 0.0301, 0.6936, 0.6343], ["O", "4e", 0.0161, 0.094, 0.2553], ["O", "4e", 0.2896, 0.4995, 0.5748], ["O", "4e", 0.4948, 0.2146, 0.9954]], "relaxed_in": "r²SCAN+rVV10", "starting_structure": "a measured one from the Crystallography Open Database"}, "values": {"filled_shells": {"N 2p": {"electrons_per_atom": 3.1, "centre_eV": -4.91, "lower_mark_eV": -9.0, "upper_mark_eV": -0.5}, "H 1s": {"electrons_per_atom": 0.5, "centre_eV": -5.76, "lower_mark_eV": -8.3, "upper_mark_eV": -2.5}, "C 2p": {"electrons_per_atom": 2.3, "centre_eV": -5.72, "lower_mark_eV": -8.8, "upper_mark_eV": -2.6}, "O 2p": {"electrons_per_atom": 4.9, "centre_eV": -3.46, "lower_mark_eV": -7.6, "upper_mark_eV": -0.7}}, "shares_within_0.3_eV_of_the_valence_band_top_percent": {"O 2p": 53, "N 2p": 21, "C 2p": 16, "H 1s": 6, "the rest": 4}, "shares_within_0.3_eV_of_the_conduction_band_bottom_percent": {"C 2p": 52, "O 2p": 20, "N 2p": 16, "H 1s": 4, "the rest": 7}, "shares_of_the_highest_filled_state_percent": {"O 2p": 48, "N 2p": 24, "C 2p": 17, "H 1s": 7, "the rest": 4}, "shares_of_the_lowest_empty_state_percent": {"C 2p": 49, "O 2p": 19, "N 2p": 18, "H 1s": 6, "the rest": 9}}, "ground_state": {"method": "r²SCAN+rVV10", "program": "our DFT code", "energy_above_hull_meV_per_atom": 128, "magnetic_order": "none"}, "run_times": {"this_property": ["Our DFT code, r²SCAN+rVV10 single point with density of states (62 atoms, 48 k-points, 384-point k-mesh for the density of states): 1.8 min on 16 vCPUs (AMD EPYC)."]}}